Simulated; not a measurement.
{"formula": "Zr5CuSb3", "space_group": "P6_3/mcm", "property": "orbital make-up of the electronic states", "method": {"name": "r²SCAN, with Löwdin's projections of the states", "program": "our DFT code", "known_error": "In our tests on 61 crystals, our DFT code and VASP agreed within 0.05 eV on a centre and 1 point on a share nine times in ten, but another choice of orbitals often changes a share by 10 to 60% of itself, and typically moves a centre by 0.1 eV, or by 0.3 for an early metal's d and 0.7 for a metal's p."}, "notes": ["Our DFT code projects the states on free atoms' orbitals, made orthogonal by Löwdin's method, and our own script averages over energy, so counts and shares are approximate.", "A shell's centre is the mean energy of the middle 80% of its filled states, over all its element's atoms, and its marks are the means around their 10% and 90% points. Its count includes its share of the bonds, so a formally empty shell has one too.", "Energies are from the Fermi level, and states are counted down to −12 eV, or −17 for Zr 4d, Sb 5s and Sb 5p. A shell may have gaps between its marks, so its centre is a mean and needn't be a level. Weight in a distant band can pull a mark far out, and the centre too.", "Densities of states are of both spins, and are converged to about 5%, except beside narrow peaks and in dips. Those at the Fermi level are averaged over about 0.1 eV, so beside a steep edge they take in its tail.", "The rest of the states lies in shells that aren't named, such as most elements' outer s, or in no orbital, as between the atoms. Most metals' empty p shells aren't projected on, so their neighbours' counts and shares take in part of that weight.", "These states are calculated without spin–orbit coupling, which would split Sb 5p."], "structure": {"cell": {"a": 8.611, "c": 5.823}, "sites": [["Zr", "4d", "1/3", "2/3", 0], ["Zr", "6g", 0.2627, 0, 0.25], ["Cu", "2b", 0, 0, 0], ["Sb", "6g", 0.6145, 0, 0.25]], "relaxed_in": "r²SCAN", "starting_structure": "a calculated one from the Materials Project"}, "values": {"filled_shells": {"Zr 4d": {"electrons_per_atom": 3.3, "centre_eV": -2.05, "lower_mark_eV": -5.6, "upper_mark_eV": -0.4}, "Cu 3d": {"electrons_per_atom": 9.6, "centre_eV": -3.37, "lower_mark_eV": -4.0, "upper_mark_eV": -2.3}, "Sb 5s": {"electrons_per_atom": 1.5, "centre_eV": -10.33, "lower_mark_eV": -11.1, "upper_mark_eV": -8.0}, "Sb 5p": {"electrons_per_atom": 3.6, "centre_eV": -3.72, "lower_mark_eV": -5.5, "upper_mark_eV": -2.0}}, "states_at_the_fermi_level_per_eV_per_atom": 0.48, "mean_states_per_eV_per_atom_in_ranges_from_the_fermi_level": {"−1.5 to 0 eV": 0.71, "−0.3 to 0 eV": 0.6, "0 to 0.3 eV": 0.44, "0 to 1.5 eV": 0.53}, "shares_at_the_fermi_level_percent": {"Zr 4d": 82, "Sb 5p": 5, "Cu 3d": 3, "Sb 5s": 1, "the rest": 9}, "states_at_the_fermi_level_per_eV_per_atom_of_its_element": {"Zr 4d": 0.71, "Cu 3d": 0.14, "Sb 5s": 0.007, "Sb 5p": 0.067}}, "ground_state": {"method": "r²SCAN", "program": "our DFT code", "energy_above_hull_meV_per_atom": 0, "magnetic_order": "none"}, "notes_on_the_results": {"notes": ["Within 1.5 eV of the Fermi level the density of states, per eV and atom and averaged over about 0.1 eV, is highest (0.95) at the upper end of that range. Within 1.5 eV of the Fermi level it is lowest (0.37) at +0.70 eV."]}, "run_times": {"this_property": ["Our DFT code, r²SCAN single point with density of states (18 atoms, 150 k-points, 891-point k-mesh for the density of states): 38 s on 16 vCPUs (AMD EPYC)."]}}